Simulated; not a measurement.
{"formula": "Ru2TiSi", "space_group": "Fm-3m", "property": "relaxed structure and ground state", "method": {"name": "HSEsol", "program": "dft", "in_general": "The crystal is relaxed with density functional theory in a plane-wave PAW code, using HSEsol, a hybrid of PBEsol with a quarter of exact exchange at short range, with spin. DFT starts from a learned potential's guess (PET-MAD or PET-OMat) where that lies near the starting structure, and from the starting structure too where the guess goes far. A few collinear magnetic orders are tried wherever a moment survives, and the relaxation keeps the starting symmetry unless such an order lowers it. All this is at 0 K, for perfectly ordered crystals, without zero-point energy, spin–orbit coupling, a Hubbard U or long-range dispersion forces. Here r²SCAN relaxes each crystal first and searches its magnetic orders. HSEsol then relaxes it again on a coarser k-mesh, and its energy is corrected to the usual mesh by the change that r²SCAN shows between the two. In HSE06, where we tested it, that leaves an error of about 2 meV per atom in an insulator, and up to 20 in a metal. Where both functionals give a crystal no moments and a gap of over 0.15 eV, and r²SCAN shows that the coarser mesh displaces its structure, that is corrected in the same way.", "caveats": ["HSEsol keeps HSE06's screening length, which HSE06's authors chose partly by its agreement with 13 solids' measured band gaps, and this crystal may have been among them."]}, "structure": {"cell": {"a": 5.9}, "sites": [["Ru", "8c", 0.25, 0.25, 0.25], ["Ti", "4a", 0, 0, 0], ["Si", "4b", 0.5, 0.5, 0.5]], "relaxed_in": "HSEsol", "starting_structure": "a calculated one from the Materials Cloud three-dimensional crystals database, as copied in the data set Massive Atomic Diversity", "before_relaxation": {"space_group": "Fm-3m", "cell": {"a": 5.933}, "sites": [["Ru", "8c", 0.25, 0.25, 0.25], ["Ti", "4a", 0, 0, 0], ["Si", "4b", 0.5, 0.5, 0.5]]}}, "values": {"volume_Å3_per_atom": 12.83, "density_g_per_cm3": 9.0, "formation_energy_eV_per_atom": -1.205, "band_gap_eV": 0.63, "least_direct_gap_eV": 1.29, "magnetic_order": "none"}, "notes_on_the_results": {"notes": ["Relaxed Ru₂TiSi: space group Fm-3m, 4 atoms in the primitive cell, 12.83 Å³ per atom, 9.00 g/cm³", "Neighbours: Ru has 4 Ti at 2.55 Å, 4 Si at 2.55 Å and 6 Ru at 2.95 Å. Ti has 8 Ru at 2.55 Å and 6 Si at 2.95 Å. Si has 8 Ru at 2.55 Å and 6 Ti at 2.95 Å.", "Formation energy: −1.205 eV per atom, from hcp Ru (space group P6_3/mmc), ω-Ti (space group P6/mmm, ferrimagnetic in the lowest state that our search found in HSEsol, unlike the real metal; HSEsol puts this form 27 meV per atom lower than hcp Ti) and Si (space group Fd-3m).", "Magnetism: no moments. No lower state with moments came from a search in r²SCAN, or from a start with high spins in HSEsol.", "r²SCAN had relaxed the crystal to 13.23 Å³ per atom.", "Band gap (HSEsol): 0.63 eV, indirect, from Γ to X. The least direct gap is 1.29 eV, at Γ. On this structure r²SCAN has no gap."]}, "run_times": {"this_calculation": ["The learned potential PET-MAD, first guess at the structure, which DFT may not use (4 atoms): 12 s on 4 vCPUs (Intel Xeon).", "r²SCAN single point, 8 runs (4 atoms): from 3 s (1,024 k-points) to 8 s (6×6×6 k-mesh, spin-polarised, light settings) on 4 vCPUs, summing to 32 s.", "r²SCAN relaxation (4 atoms, 7×7×7 k-mesh, 4 steps): 4 s on 4 vCPUs (AMD EPYC 9R45).", "HSEsol single point, 3 runs (4 atoms, 5×5×5 k-mesh): from 6 s to 32 s (spin-polarised) on 16 vCPUs, summing to 47 s.", "HSEsol relaxation (4 atoms, 5×5×5 k-mesh, 5 steps): 17 s on 16 vCPUs (AMD EPYC).", "r²SCAN single point with band energies, 3 runs (4 atoms, 1,024 k-points): from 3 s (bands at 5 k-points) to 6 s (bands at 413 k-points) on 4 vCPUs (AMD EPYC), summing to 13 s.", "HSEsol single point with band energies (4 atoms, 7×7×7 k-mesh, bands at 1 k-point): 10 s on 16 vCPUs (AMD EPYC).", "Together these used 24 vCPU-minutes."]}}